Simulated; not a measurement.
{"material": "amorphous Ge₄₂Te₅₈", "family": "selector and phase-change alloys", "design": {"base": "Te", "second": "Ge", "second_percent": 42, "third": null, "third_percent": 0, "fourth": null, "fourth_percent": 0}, "nominal_atomic_percent": {"Ge": 42.0, "Te": 58.0}, "method": "One cell of this glass, which learned potentials quenched from the melt and DFT then relaxed. One cell's values scatter about the glass's. The melts were cooled under a load, which was chosen to bring six trial glasses near their measured densities. So fast a quench leaves more disorder than a real glass has, and the composition may really crystallise or unmix. VASP then calculated the cells in r²SCAN+rVV10 at one k-point, without spin. A cell counts as relaxed if no force is over 0.15 eV/Å. A learned potential proposes how the ions follow a strain or a field, and directions in which it slides are pinned. That can leave one cell's modulus a fifth too high. The moduli are Voigt's averages, an upper bound. Neighbours are counted within 0.4 Å of the sum of their covalent radii but not across four-membered rings, and their means are over the atoms. The mean bond length averages each kind of bond's median. The formation energy is from the elements' crystals and molecules, whose runs had their own cutoff and k-meshes, with no correction. The electrons' responses are plain r²SCAN's. The spectrum is of independent electrons on a finer mesh, with the empty bands raised by HSE06's shift. Tauc's line is fitted where α is 100,000 to 400,000 per cm. The index is at 1550 nm, from that spectrum alone. The index leaves out the defects' absorption, below the Tauc gap or under 0.25 eV in r²SCAN. A nearly gapless cell's index can be a fifth from the others'.", "check_against_measurements": {"summary": "Against measurements on chalcogenide films and glasses, this method's mean error, and its root-mean-square error in a change, were: density 3% low and 4% (32 cases, and 1 with no value); Young's modulus 14% low and 20% (32 cases); index 7% high and 11% (18 cases); dielectric constant κ 4% high and 24% (8 cases, and 2 with no value); Tauc gap 22% low and 29% (27 cases). Over amorphous materials of all sorts, they were 1% high and 2% for 50 bond lengths, and 1% high and 13% for 53 coordination numbers. Between like materials the Tauc gap did no better than predicting no change. There were too few cases to judge dielectric constant κ. No formation energy or thermal conductivity was compared.", "properties": {"density": {"bar": "met", "least_change_taken_as_resolved": "10%"}, "Young's modulus": {"bar": "missed, with an error in a change of 20%, against a bar of 13% and 44% for predicting no change", "least_change_taken_as_resolved": "22%"}, "refractive index": {"bar": "missed, with an error in a change of 11%, against a bar of 3.5% and 22% for predicting no change", "least_change_taken_as_resolved": "13%"}, "mean bond length": {"bar": "missed, with an error in a change of 2.7% among films, against a bar of 2% and 22% for predicting no change", "least_change_taken_as_resolved": "4%"}, "mean coordination number": {"bar": "missed, with an error in a change of 13% (15% among films), against a bar of 10% and 69% for predicting no change", "least_change_taken_as_resolved": "17%"}}, "failed": {"Tauc gap, between like materials": "an error in a change of 29%, against a bar of 9% and 24% for predicting no change"}}, "atoms_in_the_cell": {"Ge": 42, "Te": 58}, "density_g_per_cm3": 5.553, "youngs_modulus_gpa": 28.357, "mean_coordination": 2.82, "mean_bond_length_angstrom": 2.742, "formation_energy_ev_per_atom": 0.068, "bulk_modulus_gpa": 21.528, "shear_modulus_gpa": 11.073, "failures": [], "structure_from_the_learned_potential": {"cubic_cell_side_angstrom": 14.642, "positions_angstrom": {"Ge": [[6.683, 6.839, 5.699], [1.651, 7.045, 13.318], [11.398, 1.333, 5.652], [10.32, 4.268, 14.527], [2.431, 3.358, 4.81], [13.119, 9.072, 5.843], [9.71, 12.741, 14.075], [0.569, 6.888, 3.062], [14.411, 12.381, 6.561], [11.41, 14.559, 11.894], [8.954, 3.16, 7.69], [12.381, 4.417, 12.756], [13.975, 1.273, 4.557], [2.239, 11.052, 14.287], [6.037, 4.733, 13.734], [8.937, 9.697, 4.974], [3.342, 7.173, 0.768], [6.087, 5.251, 9.759], [0.025, 11.581, 3.233], [0.841, 13.466, 1.807], [6.109, 13.583, 13.291], [8.939, 1.409, 14.146], [0.94, 3.96, 11.396], [6.106, 11.257, 11.075], [4.468, 1.705, 7.384], [1.326, 9.046, 8.354], [12.939, 9.911, 1.629], [7.051, 7.381, 1.734], [4.371, 12.298, 0.116], [1.095, 5.764, 7.099], [4.379, 2.165, 11.573], [9.665, 10.69, 11.187], [9.656, 4.065, 3.764], [8.298, 8.875, 8.541], [8.26, 7.428, 12.396], [7.93, 0.817, 5.15], [13.151, 1.442, 10.679], [2.85, 1.71, 0.945], [4.2, 9.848, 3.433], [0.557, 14.243, 7.997], [2.334, 1.155, 8.819], [12.812, 11.759, 8.474]], "Te": [[0.553, 3.13, 8.975], [4.645, 7.137, 3.17], [5.397, 13.667, 7.46], [3.647, 4.665, 6.66], [0.084, 4.526, 4.559], [1.586, 8.232, 5.884], [12.69, 0.352, 8.177], [9.354, 0.207, 7.212], [8.192, 11.789, 9.345], [11.794, 4.068, 2.073], [9.214, 11.874, 3.593], [14.255, 6.207, 11.389], [14.333, 2.576, 13.208], [14.38, 6.274, 0.491], [0.381, 12.838, 13.99], [9.891, 7.015, 0.019], [4.204, 3.09, 2.876], [6.061, 2.374, 9.53], [6.07, 13.648, 4.835], [10.6, 9.972, 6.911], [0.396, 12.384, 10.071], [12.577, 7.897, 3.462], [2.333, 6.99, 9.586], [8.93, 7.198, 4.094], [7.952, 4.77, 11.747], [13.501, 9.112, 9.275], [7.577, 4.683, 1.343], [1.848, 9.637, 1.846], [6.541, 9.628, 6.049], [2.668, 0.278, 11.294], [8.079, 6.021, 7.989], [2.095, 4.78, 1.278], [3.387, 4.538, 12.074], [10.215, 8.207, 10.557], [6.061, 8.493, 10.359], [6.967, 3.134, 5.776], [5.55, 1.587, 13.824], [11.096, 4.002, 6.161], [12.911, 13.318, 4.626], [1.848, 9.49, 12.294], [2.672, 11.191, 8.877], [11.859, 11.856, 11.941], [7.633, 13.945, 0.875], [9.68, 1.305, 3.273], [1.897, 0.858, 5.445], [3.47, 13.818, 2.084], [0.042, 1.31, 1.952], [10.304, 10.624, 1.396], [11.482, 0.272, 14.534], [12.064, 8.596, 13.894], [12.848, 6.972, 7.585], [5.848, 10.62, 1.436], [4.496, 8.293, 8.063], [8.774, 0.075, 11.75], [7.869, 10.539, 13.088], [1.852, 11.707, 5.185], [5.51, 7.39, 13.817], [11.344, 3.364, 10.549]]}}, "structure_relaxed_by_dft": {"cubic_cell_side_angstrom": 14.621, "positions_angstrom": {"Ge": [[6.746, 6.944, 5.452], [1.379, 7.194, 13.532], [11.364, 1.209, 5.853], [10.122, 4.123, 14.531], [2.331, 3.302, 4.755], [13.062, 9.226, 5.987], [9.937, 12.51, 14.191], [0.482, 6.716, 3.178], [14.586, 12.003, 6.629], [11.274, 0.084, 11.734], [8.8, 3.301, 7.633], [12.194, 4.608, 12.651], [13.996, 1.132, 4.616], [2.371, 10.919, 14.273], [6.028, 4.865, 13.678], [9.041, 9.803, 4.902], [3.289, 6.916, 0.783], [5.903, 5.272, 9.674], [0.072, 11.628, 3.317], [0.868, 13.429, 1.819], [6.337, 13.585, 13.263], [9.216, 1.433, 14.248], [1.036, 3.846, 11.464], [5.918, 11.229, 11.062], [4.343, 1.689, 7.395], [1.175, 8.877, 8.367], [13.477, 9.905, 1.672], [7.136, 7.5, 1.637], [4.552, 12.161, 0.101], [1.034, 5.661, 7.143], [4.459, 2.143, 11.68], [9.451, 10.82, 10.961], [9.712, 3.97, 3.855], [8.187, 8.955, 8.448], [8.123, 7.564, 12.235], [7.868, 0.804, 5.245], [12.916, 1.724, 10.528], [2.886, 1.53, 0.719], [4.302, 9.615, 3.552], [0.695, 14.018, 8.013], [2.313, 1.114, 8.87], [12.774, 11.756, 8.718]], "Te": [[0.503, 3.061, 9.016], [4.752, 6.862, 3.18], [5.204, 13.556, 7.573], [3.555, 4.548, 6.671], [14.518, 4.424, 4.65], [1.557, 8.087, 5.871], [12.772, 0.197, 8.25], [9.216, 0.353, 7.432], [7.829, 11.922, 9.217], [11.755, 3.978, 1.964], [9.462, 12.066, 3.671], [14.529, 6.227, 11.421], [14.031, 2.562, 13.101], [14.007, 6.286, 0.569], [0.347, 12.561, 14.05], [9.839, 7.131, 14.366], [3.993, 3.188, 2.649], [6.004, 2.378, 9.493], [6.103, 13.489, 4.989], [10.586, 10.279, 6.953], [0.521, 12.328, 10.183], [12.625, 8.078, 3.548], [2.431, 6.855, 9.49], [9.13, 7.202, 4.07], [7.852, 4.909, 11.624], [13.418, 9.008, 9.498], [7.646, 4.685, 1.245], [1.998, 9.267, 1.755], [6.531, 9.683, 5.785], [2.667, 0.32, 11.379], [7.911, 6.07, 7.91], [1.692, 4.673, 1.302], [3.446, 4.466, 12.352], [10.059, 8.282, 10.418], [5.982, 8.531, 10.257], [7.023, 3.265, 5.518], [5.554, 1.535, 13.986], [11.153, 3.915, 6.239], [13.0, 13.154, 4.724], [1.958, 9.41, 12.204], [2.681, 10.954, 8.835], [11.769, 12.03, 11.514], [7.905, 13.866, 0.861], [9.7, 1.19, 3.378], [1.986, 0.769, 5.344], [3.511, 13.758, 2.022], [14.565, 1.216, 1.982], [10.644, 10.685, 1.49], [11.694, 0.214, 14.33], [11.806, 8.972, 13.701], [12.662, 7.059, 7.641], [6.028, 10.646, 1.687], [4.391, 8.318, 7.895], [8.697, 0.551, 11.7], [7.881, 10.648, 13.046], [2.089, 11.652, 5.046], [5.487, 7.546, 13.848], [11.26, 3.738, 10.262]]}}, "run_times": ["melt and quench on a learned NEP in LAMMPS, and an anneal on PET-MAD-S 1.6, 6 runs (100 atoms): 656 to 902 s each on 4 vCPUs (Intel Xeon).", "r²SCAN+rVV10 relaxation in VASP, 6 runs (100 atoms): 395 to 958 s each on 16 vCPUs (AMD EPYC, Intel Xeon).", "r²SCAN response to a field in VASP (100 atoms): 2,610 s on 16 vCPUs (AMD EPYC).", "r²SCAN+rVV10 force constants in VASP (100 atoms): 658 s on 16 vCPUs (Intel Xeon).", "r²SCAN+rVV10 elastic constants in VASP, 6 runs (100 atoms): 773 to 1,177 s each on 16 vCPUs (AMD EPYC, Intel Xeon).", "HSE06 levels in VASP, 4 runs (100 atoms): 123 to 243 s each on 16 vCPUs (AMD EPYC, Intel Xeon).", "r²SCAN optical spectrum in VASP, 4 runs (100 atoms): 327 to 457 s each on 16 vCPUs (AMD EPYC, Intel Xeon).", "r²SCAN response to a field in VASP, with no result, 3 runs: 69 to 143 s each on 16 vCPUs (AMD EPYC, Intel Xeon)."]}